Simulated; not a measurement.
{"formula": "Lu4Hf3O12", "space_group": "P-1", "property": "relaxed structure and formation energy", "method": {"name": "r²SCAN", "program": "dft", "known_error": "On oxides and halides in our tests, it missed measured formation enthalpies by 0.07 eV per atom and volumes by 1% on average. Its competing phases and elements may have used any of our builds. Put on one zero, their energies agreed within 0.13 meV per atom in nine of ten, but about one magnetic run in fifty ended in another state."}, "notes": ["A learned potential took the relaxation's first steps, and DFT finished it. No distortion of lower symmetry was looked for, except any that an order of spins or orbitals brings, so the crystal may be unstable against one.", "The values with spin–orbit coupling rest on a further run, with no atom moved. All the others leave it out.", "The hull is built from a list of measured and predicted phases of these elements, in the same method. Most of those were relaxed by a learned potential and then loosely by DFT, which in a few left the potential's cell as it was.", "In our tests the cohesive energies of 22 transition metals missed by 0.4 eV per atom on average, and a compound carries its elements' errors in proportion.", "A label such as Lu1 counts that element's sites, in the structure's order.", "The formation energy is relative to hcp Lu (ferromagnetic in r²SCAN, unlike the real metal; the moments lower that metal by about 25 meV per Lu atom), hcp Hf and O₂ molecules.", "The relaxed crystal is itself among the listed phases, one from the Materials Project.", "The gap in r²SCAN is typically 20 to 30% too narrow, by our tests.", "With spin–orbit coupling a gap in r²SCAN is usually too narrow, so it needn't be nearer the real one than the gap without."], "caution": "Some of these results are doubtful; see the notes after them.", "values": {"formation_energy_eV_per_atom": -3.849, "energy_above_hull_meV_per_atom": 0, "cohesive_energy_eV_per_atom": 7.56, "band_gap_eV": 4.9, "gap_is_direct": false, "least_direct_gap_eV": 4.93, "density_g_per_cm3": 9.94, "volume_Å3_per_atom": 12.55, "magnetic_order": "none", "formation_energy_with_spin_orbit_eV_per_atom": -3.844, "band_gap_with_spin_orbit_eV": 4.76, "least_direct_gap_with_spin_orbit_eV": 4.77, "dimensions_of_bonding": 3, "is_polar": false, "nearest_neighbours_Å": {"Hf–O": 2.05, "Lu–O": 2.14}, "neighbours": {"Lu1, Lu2, Lu3 and Lu4": "7 O at 2.14 to 2.61 Å", "Hf1": "7 O (6 at 2.06 to 2.20 and 1 at 2.50 Å)", "Hf2": "7 O (6 at 2.05 to 2.18 and 1 at 2.85 Å)", "Hf3": "6 O at 2.06 to 2.11 Å [HfO₆ octahedron, angles 78 to 101°]", "O1, O3 and O10": "1 Hf at 2.05 to 2.07 Å and 3 Lu at 2.21 to 2.44 Å", "O2 and O8": "2 Hf at 2.08 to 2.20 Å and 2 Lu at 2.17 to 2.35 Å", "O4 and O7": "3 Lu at 2.14 to 2.24 Å and 1 Hf at 2.16 to 2.18 Å", "O5": "2 Hf at 2.06 and 2.50 Å and 2 Lu at 2.19 and 2.21 Å", "O6, O9 and O11": "2 Hf at 2.08 to 2.13 Å and 2 Lu (1 at 2.23 to 2.28 and 1 at 2.56 to 2.61 Å)", "O12": "3 Hf (1 at 2.07, 1 at 2.10 and 1 at 2.85 Å) and 1 Lu at 2.24 Å"}, "shortest_distances_of_other_pairs_Å": {"Hf–Hf": 3.4, "Lu–Hf": 3.43, "Lu–Lu": 3.45}, "lowest_mixture_of_other_formulas": [{"formula": "Lu2Hf5O13", "space_group": "P1", "share_of_atoms": 0.632, "formation_energy_eV_per_atom": -3.819, "structure_is_from": "our own calculations"}, {"formula": "Lu2O3", "space_group": "Ia-3", "share_of_atoms": 0.368, "formation_energy_eV_per_atom": -3.86, "structure_is_from": "the Materials Project"}], "energy_above_that_mixture_meV_per_atom": -15}, "structure": {"cell": {"a": 6.264, "b": 6.342, "c": 12.571, "alpha": 99.37, "beta": 99.27, "gamma": 99.38}, "sites": [["Lu", "2i", 0.1112, 0.1346, 0.403], ["Lu", "2i", 0.1888, 0.3897, 0.6822], ["Lu", "2i", 0.2014, 0.3893, 0.1817], ["Lu", "2i", 0.3584, 0.6904, 0.9468], ["Hf", "2i", 0.1084, 0.143, 0.9059], ["Hf", "2i", 0.3536, 0.6744, 0.4468], ["Hf", "2i", 0.4931, 0.9942, 0.7478], ["O", "2i", 0.0701, 0.4158, 0.8419], ["O", "2i", 0.0694, 0.8314, 0.9626], ["O", "2i", 0.0886, 0.8195, 0.4623], ["O", "2i", 0.0898, 0.4306, 0.3424], ["O", "2i", 0.1787, 0.0564, 0.7146], ["O", "2i", 0.1824, 0.0387, 0.2037], ["O", "2i", 0.3141, 0.4085, 0.0309], ["O", "2i", 0.3267, 0.4248, 0.5357], ["O", "2i", 0.4216, 0.6944, 0.2908], ["O", "2i", 0.4246, 0.681, 0.7783], ["O", "2i", 0.4279, 0.0813, 0.9066], ["O", "2i", 0.4662, 0.1081, 0.4113]], "relaxed_in": "r²SCAN", "before_relaxation": {"source": "a calculated one from the Materials Project", "space_group": "P-1", "cell": {"a": 6.222, "b": 6.287, "c": 12.481, "alpha": 99.33, "beta": 99.3, "gamma": 99.39}, "sites": [["Lu", "2i", 0.1103, 0.1353, 0.4034], ["Lu", "2i", 0.1876, 0.3907, 0.6822], ["Lu", "2i", 0.2005, 0.3902, 0.1814], ["Lu", "2i", 0.3588, 0.6895, 0.947], ["Hf", "2i", 0.1081, 0.1427, 0.906], ["Hf", "2i", 0.3547, 0.6759, 0.4465], ["Hf", "2i", 0.493, 0.9941, 0.7482], ["O", "2i", 0.0707, 0.4167, 0.8417], ["O", "2i", 0.0705, 0.8305, 0.9626], ["O", "2i", 0.0878, 0.8197, 0.4622], ["O", "2i", 0.0904, 0.4302, 0.342], ["O", "2i", 0.1777, 0.0569, 0.7142], ["O", "2i", 0.1828, 0.0402, 0.2032], ["O", "2i", 0.3148, 0.4089, 0.0315], ["O", "2i", 0.3262, 0.4251, 0.5361], ["O", "2i", 0.421, 0.693, 0.2896], ["O", "2i", 0.4225, 0.6805, 0.7784], ["O", "2i", 0.4291, 0.0822, 0.907], ["O", "2i", 0.4633, 0.1057, 0.4114]]}}, "notes_on_the_results": {"notes": ["Through its 7 O, Lu1 shares edges with 4 Lu and 5 Hf, and corners with 1 Lu and 2 Hf. Through their 7 O, Lu2 to Lu4 each share edges with 5 Lu and 4 Hf, and corners with 1 Lu and 2 Hf. Through its 7 O, Hf1 shares edges with 7 Lu and 2 Hf, and corners with 2 Lu and 1 Hf. Through its 7 O, Hf2 shares edges with 6 Lu and 3 Hf, and corners with 2 Lu and 1 Hf. Through its 6 O, Hf3 shares edges with 4 Lu and 2 Hf, and corners with 4 Lu and 2 Hf (Hf–O–Hf 137 to 138°).", "Another structure of this formula, one built by analogy with a form of Lu₄Zr₃O₁₂, in space group P-1 too, lies 5 meV per atom below the crystal, which counts as a tie, and has nearly the same volume.", "No moments survive from a start with parallel spins.", "The band gap is indirect, from a point near k = (0.24, 0.23, −0.34) to Γ. The least direct gap lies at Γ. Here k is in the reciprocal axes of the conventional cell.", "Its band edges weren't searched for again with spin–orbit coupling, so its gap with that may be too wide."]}, "run_times": {"relaxation_and_ground_state": ["The learned potential PET-MAD, first guess at the structure, which DFT may not use (38 atoms): 16 s on 4 vCPUs (AMD EPYC).", "r²SCAN single point, 2 runs (38 atoms): 27 s (18 k-points) and 90 s (24 k-points, spin-polarised) on 4 vCPUs.", "r²SCAN single point (38 atoms, 100 k-points): 4 s on one H100 GPU.", "r²SCAN relaxation (38 atoms, 24 k-points, 6 steps): 4 s on one H100 GPU.", "r²SCAN single point with band energies, 2 runs (38 atoms, 24 k-points): 40 s (bands at 15 k-points) and 5.0 min (bands at 108 k-points) on 4 vCPUs.", "r²SCAN single point with band energies (38 atoms, 24 k-points, bands at 45 k-points): 30 s on 16 vCPUs (AMD EPYC).", "r²SCAN+SOC single point with band energies (38 atoms, 18 k-points, bands at 12 k-points): 54 s on 16 vCPUs (AMD EPYC).", "Together these used 54 vCPU-minutes and 8 s of an H100."]}}